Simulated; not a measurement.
{"title": "HBr replacing OH on (*O)₂Si(OH)₂, on α-quartz SiO₂(0001) with 9.7 geminal silanols per nm²", "sort": "exchange of an end group", "process": "chemical etching, by neutral molecules or atoms in a vacuum, with no ions, light or solvent", "equation": "(*O)₂Si(OH)₂ + HBr(g) → (*O)₂SiBr(OH) + H₂O(g)", "notation": "A star marks an atom that is bound to the rest of the solid, a dot a dangling bond, and (g) one molecule or atom in the gas.", "surface": "α-quartz SiO₂(0001) with 9.7 geminal silanols per nm².", "molecules": ["HBr, hydrogen bromide"], "series": [{"series": "A molecule breaks one of a surface atom's bonds (the proton's relay: none; the surface: α-quartz SiO₂(0001) with 9.7 geminal silanols per nm²; the site: 1; the bond: to OH; the atom's end groups: (OH)₂; the atom's bonds to the solid: 2)", "what_changes": "the etchant", "here": "HBr"}], "method": {"slab": "The slab was cut from the bulk crystal, with five planes of Si. Its lowest layers are held at the bulk's places, and their cut bonds are capped with OH. Its top was annealed with the learned potential PET-MAD-S 1.6, and r²SCAN+rVV10 then chose among several forms. For this record DFT relaxed all but the 56 held atoms of the slab's 147 (Si₃₅H₂₈O₈₄), in a periodic cell of 12.88 by 12.88 Å at 120° (1.44 nm²) that is 25 Å high.", "dft": "Plane-wave PAW DFT, with a cutoff of 540 eV (around which the plane waves fade out), the Γ point alone, Gaussian smearing of 0.01 eV and a dipole correction. Each gas is one molecule in a box, at the same cutoff. Structures were converged on r²SCAN+rVV10's own forces, to 0.03 eV/Å unless a doubt says otherwise, by our optimiser, in which a learned potential only chooses the next point. Each energy is then a single point with a search for lower electronic states, magnetic ones included. The values in HSE06-D3(BJ), rev-vdW-DF2, RPBE and ωB97M-V are such single points on r²SCAN+rVV10's structures, and not those methods' own minima or saddles. RPBE has no dispersion term, so can put a state that dispersion binds, as it does a large adsorbed molecule, far too high.", "search": "Paths were searched with the potential PET-MAD (PET-MAD-S 1.6, learned from r²SCAN without spin), with D3(BJ) added. From 2 choices of reacting atoms it relaxed 172 poses with the bonds half made, tried to climb from 22 of them to saddles, and drove the bonds from 16 other starts, and found 34 paths, repeats included. 6 of the lowest paths were then tried in DFT. The record gives one that runs downhill from the gas if there is one, and otherwise the lowest, preferring those without side reactions. Each saddle has a negative curvature in DFT, and was followed down on both sides. A lower path, or another reaction altogether, may exist. Any barrier between the gas and the path's start wasn't searched for in DFT. Beside those counts, a second search from 32 new starts, with another learned potential, offered DFT two further paths. The lowest product was also sought by a second search, from new starts.", "clusters": "A value “on a cluster” is the slab's in ωB97M-V, plus the named method's less ωB97M-V's on H5BrO4Si, which is cut from each structure around the reacting atoms, with H on its 2 cut bonds. A gas is its own cluster. Those runs are the DFT code's, all-electron and scalar-relativistic, with the functionals in x2c-TZVPPall with added diffuse functions, and with no counterpoise correction. CCSD(T) is on restricted Hartree–Fock orbitals, with a frozen core and frozen natural orbitals, in x2c-TZVPPall, and MP2 adds the step to x2c-QZVPPall with diffuse functions, without extrapolating. Whatever the cluster leaves out, such as most of a molecule's binding by dispersion, stays the hybrid's. As a test of the cut, the change from r²SCAN+rVV10 to ωB97M-V in the barrier differs by 0.02 eV between cluster and slab, or 2% of that value.", "zero_point_terms": "They are harmonic, from the vibrations of 9 atoms at and around the reacting bonds, with all the others held.", "warnings": "The optimiser's points go through the program's interface for dynamics, which can warn of a trajectory's energy whenever the search jumps to an unrelated structure. A real change of electronic state at a given structure shows against its single point, and is then listed as a doubt."}, "known_errors": ["Where 17 saddles from the same search were set against experiments, mostly for small molecules on silicon and metals, r²SCAN+rVV10's energy from the gas was off by 0.38 eV on average (70% of their mean size), and too low in 16. Against seven measured activation energies of eliminations from silanes, halodisilanes and germanes in the gas, r²SCAN+rVV10 with zero-point terms was off by 0.18 eV on average (8%), and missed our mark on the changes between like reactions (0.28 eV off, or about 100% of their mean size). On those molecules ωB97M-V (7%) and CCSD(T) (5%) met our marks. The highest step of one atom's removal didn't predict the measured activation energies of eight whole etches of Si and SiO₂, and missed our mark. Three of those, all by halogens or their atoms, had a stage for which no path to a stable product was found, and the other five were off by 0.8 eV on average (about 80%).", "In a random 44 steps with a whole barrier, a harder search from another seed moved that by a mean 0.04 eV (3%), and lowered no highest saddle by over 0.05 eV, but in two it found only a barrier 0.3 or 0.5 eV (5 or 48%) higher. Of eight with a partial or stray path, it lowered one by 1.05 eV (75% of those barriers' mean). Of 11 with no barrier, it gave a saddle in one. ", "Energies are electronic ones, extrapolated to no smearing, with no zero-point, thermal or entropy terms and no spin–orbit coupling. They hold for this slab and coverage, and the slab's size wasn't varied for this case."], "reacting_bonds": {"mechanism_searched": "The reacting Si atom gains Br, and the O atom from which it parts gains H.", "site_and_mechanism": "directly", "bonds_to_form": ["Si85–Br148", "O120–H149"], "bonds_to_break": ["Br148–H149", "Si85–O120"]}, "outcome": "One saddle was found on the path.", "values": [{"quantity": "barrier", "definition": "The energy of the saddle less that of the adsorbed complex. The path itself starts 0.10 eV above the latter, and no barrier between those two was calculated.", "eV": {"r²SCAN+rVV10": 0.98, "CCSD(T) on a cluster": 1.12, "HSE06-D3(BJ)": 0.97, "rev-vdW-DF2": 0.99, "RPBE": 1.18, "ωB97M-V": 1.01}, "agreement": "The slab's 4 methods with dispersion span 0.04 eV, or 4% of r²SCAN+rVV10's value.", "zero_point_term_to_add_eV": {"r²SCAN+rVV10": 0.12}}, {"quantity": "saddle's energy from the gas", "definition": "The energy of the saddle less that of the reactants apart. It's negative where the saddle lies below the gas's level.", "eV": {"r²SCAN+rVV10": 0.7, "CCSD(T) on a cluster": 0.87, "HSE06-D3(BJ)": 0.7, "rev-vdW-DF2": 0.78, "RPBE": 1.28, "ωB97M-V": 0.75}, "agreement": "The slab's 4 methods with dispersion agree on the sign, and span 0.08 eV, or 11% of r²SCAN+rVV10's value. RPBE, without dispersion, has the same sign as r²SCAN+rVV10.", "zero_point_term_to_add_eV": {"r²SCAN+rVV10": 0.16}}, {"quantity": "reverse barrier", "definition": "The energy of the saddle less that of the path's end.", "eV": {"r²SCAN+rVV10": 0.42, "CCSD(T) on a cluster": 0.51, "HSE06-D3(BJ)": 0.46, "rev-vdW-DF2": 0.4, "RPBE": 0.55, "ωB97M-V": 0.44}, "agreement": "The slab's 4 methods with dispersion span 0.06 eV, or 14% of r²SCAN+rVV10's value.", "zero_point_term_to_add_eV": {"r²SCAN+rVV10": 0.08}}, {"quantity": "largest rise", "definition": "Each method's own largest rise from one state to a later one, between the reactants and the products, among the states that it calculated. In r²SCAN+rVV10 it's from the adsorbed complex to the saddle.", "eV": {"r²SCAN+rVV10": 0.98, "CCSD(T) on a cluster": 1.12, "HSE06-D3(BJ)": 0.97, "rev-vdW-DF2": 0.99, "RPBE": 1.28, "ωB97M-V": 1.01}, "agreement": "The slab's 4 methods with dispersion span 0.04 eV, or 4% of r²SCAN+rVV10's value.", "zero_point_term_to_add_eV": {"r²SCAN+rVV10": 0.12}}, {"quantity": "adsorption energy", "definition": "The energy of the adsorbed complex less that of the reactants apart. It's negative where the gas binds, before it reacts. Only places near the reacting sites were searched.", "eV": {"r²SCAN+rVV10": -0.28, "CCSD(T) on a cluster": -0.25, "HSE06-D3(BJ)": -0.27, "rev-vdW-DF2": -0.21, "RPBE": 0.1, "ωB97M-V": -0.26}, "agreement": "The slab's 4 methods with dispersion agree on the sign, and span 0.07 eV, or 25% of r²SCAN+rVV10's value. RPBE, without dispersion, has the opposite sign to r²SCAN+rVV10.", "zero_point_term_to_add_eV": {"r²SCAN+rVV10": 0.04}}, {"quantity": "reaction energy", "definition": "The energy of the products apart less that of the reactants apart. It's negative where the step releases energy. The surface after was relaxed from this path's end, and may not be in its lowest form.", "eV": {"r²SCAN+rVV10": 0.56, "CCSD(T) on a cluster": 0.59, "HSE06-D3(BJ)": 0.45, "rev-vdW-DF2": 0.56, "RPBE": 0.59, "ωB97M-V": 0.56}, "agreement": "The slab's 4 methods with dispersion agree on the sign, and span 0.11 eV, or 20% of r²SCAN+rVV10's value. RPBE, without dispersion, has the same sign as r²SCAN+rVV10.", "zero_point_term_to_add_eV": {"r²SCAN+rVV10": 0.04}}, {"quantity": "reaction energy before anything leaves", "definition": "The energy of the path's end less that of the reactants apart.", "eV": {"r²SCAN+rVV10": 0.28, "CCSD(T) on a cluster": 0.36, "HSE06-D3(BJ)": 0.25, "rev-vdW-DF2": 0.37, "RPBE": 0.72, "ωB97M-V": 0.31}, "agreement": "The slab's 4 methods with dispersion agree on the sign, and span 0.12 eV, or 43% of r²SCAN+rVV10's value. RPBE, without dispersion, has the same sign as r²SCAN+rVV10.", "zero_point_term_to_add_eV": {"r²SCAN+rVV10": 0.08}}, {"quantity": "desorption energy of what leaves", "definition": "The energy of the products apart less that of the path's end. It includes the surface's relaxation afterwards, and no barrier to it was searched for.", "eV": {"r²SCAN+rVV10": 0.28, "CCSD(T) on a cluster": 0.22, "HSE06-D3(BJ)": 0.2, "rev-vdW-DF2": 0.18, "RPBE": -0.13, "ωB97M-V": 0.24}, "agreement": "The slab's 4 methods with dispersion agree on the sign, and span 0.10 eV, or 36% of r²SCAN+rVV10's value. RPBE, without dispersion, has the opposite sign to r²SCAN+rVV10.", "zero_point_term_to_add_eV": {"r²SCAN+rVV10": -0.04}}], "rate_constants": {"about": "log₁₀ of rates in s⁻¹ over one saddle at one site, by harmonic transition-state theory. Each takes its method's energies, and r²SCAN+rVV10's quantum vibrations of the atoms that the zero-point terms cover, with those under 50 cm⁻¹ raised to that. The spread is that of the methods with dispersion. It isn't the whole error, since tunnelling, other paths, anharmonic motion and the other atoms' entropy are left out. None is given where a barrier is too low for the theory, or from a molecule that the method binds by under 3kT. They haven't been checked against measurements, and aren't rates of growth or etching.", "tables": [{"of": "From the gas over the saddle. It's for a free site and an ideal gas at 1 Torr, and holds while adsorbed molecules mostly desorb again. None is given where they would mostly fill the site.", "rates": [{"celsius": 25, "log10_per_second": {"r²SCAN+rVV10": -12.4, "CCSD(T) on a cluster": -15.3, "HSE06-D3(BJ)": -12.5, "rev-vdW-DF2": -13.7, "RPBE": -22.2, "ωB97M-V": -13.3}, "spread_in_decades": 2.9}, {"celsius": 250, "log10_per_second": {"r²SCAN+rVV10": -6.2, "CCSD(T) on a cluster": -7.8, "HSE06-D3(BJ)": -6.2, "rev-vdW-DF2": -6.9, "RPBE": -11.7, "ωB97M-V": -6.7}, "spread_in_decades": 1.6}, {"celsius": 600, "log10_per_second": {"r²SCAN+rVV10": -2.8, "CCSD(T) on a cluster": -3.8, "HSE06-D3(BJ)": -2.8, "rev-vdW-DF2": -3.2, "RPBE": -6.1, "ωB97M-V": -3.1}, "spread_in_decades": 1.0}]}, {"of": "From the adsorbed complex over the saddle. The molecule can desorb instead, so this doesn't rank gases by how readily they react.", "rates": [{"celsius": 25, "log10_per_second": {"r²SCAN+rVV10": -6.8, "CCSD(T) on a cluster": -9.3, "HSE06-D3(BJ)": -6.8, "rev-vdW-DF2": -7.0, "RPBE": null, "ωB97M-V": -7.4}, "spread_in_decades": 2.5}, {"celsius": 250, "log10_per_second": {"r²SCAN+rVV10": 1.0, "CCSD(T) on a cluster": -0.4, "HSE06-D3(BJ)": 1.1, "rev-vdW-DF2": 0.9, "RPBE": null, "ωB97M-V": 0.7}, "spread_in_decades": 1.5}, {"celsius": 600, "log10_per_second": {"r²SCAN+rVV10": 5.2, "CCSD(T) on a cluster": null, "HSE06-D3(BJ)": 5.2, "rev-vdW-DF2": null, "RPBE": null, "ωB97M-V": null}}]}, {"of": "Backwards from the path's end over the saddle. The molecule can desorb instead, so this doesn't rank gases by how readily they react.", "rates": [{"celsius": 25, "log10_per_second": {"r²SCAN+rVV10": 2.4, "CCSD(T) on a cluster": 0.9, "HSE06-D3(BJ)": 1.7, "rev-vdW-DF2": 2.7, "RPBE": null, "ωB97M-V": 2.1}, "spread_in_decades": 1.8}, {"celsius": 250, "log10_per_second": {"r²SCAN+rVV10": 5.6, "CCSD(T) on a cluster": 4.8, "HSE06-D3(BJ)": 5.2, "rev-vdW-DF2": 5.7, "RPBE": null, "ωB97M-V": 5.4}, "spread_in_decades": 0.9}, {"celsius": 600, "log10_per_second": {"r²SCAN+rVV10": 7.2, "CCSD(T) on a cluster": null, "HSE06-D3(BJ)": null, "rev-vdW-DF2": null, "RPBE": null, "ωB97M-V": null}}]}]}, "notes": ["A separate search over sites and conformers found no product of this equation alone that lies more than 0.05 eV below this path's."], "states": {"about": "All of these are r²SCAN+rVV10's, unless a key names another method. An atom's number is its place in the cell, and a bonded neighbour is any atom within about 1.3 times the sum of the covalent radii, which at a saddle can be a mere contact. Energies count from the surface before the step, with any arriving gas far away. An imaginary wavenumber is from DFT's curvature along a direction that the optimiser's model gave, so its size is a lower limit. Stiff vibrations are the harmonic ones above 1300 cm⁻¹, of the atoms around the reacting bonds alone. A slab's gap and edges are those of the whole thin slab at its k-points, surface states and underside included, so they aren't the material's own. Where a molecule has no bound empty level, its LUMO is a state of its box. The dipole is the whole cell's, and is positive where its positive end is on top.", "in_order": [{"state": "the surface before the step", "is": "a minimum", "lengths_Å": {"Si85–O120": 1.64}, "stiff_vibrations_per_cm": [3461, 3601], "bonded_neighbours_Å": {"Si85": "O140 1.62, O78 1.62, O77 1.62, O120 1.64", "O120": "H127 0.97, Si85 1.64"}, "bader_charges_e": {"Si85": 3.35, "O120": -1.47}, "gap_eV": {"r²SCAN+rVV10": 6.47, "HSE06-D3(BJ)": 7.65}, "band_edges_from_the_vacuum_eV": {"r²SCAN+rVV10": {"highest_filled": -8.38, "lowest_empty": -1.91}, "HSE06-D3(BJ)": {"highest_filled": -9.3, "lowest_empty": -1.64}}, "dipole_e_Å": -0.06}, {"state": "the arriving gas", "is": "a molecule of HBr", "lengths_Å": {"Br148–H149": 1.42}, "stiff_vibrations_per_cm": [2637], "bonded_neighbours_Å": {"Br148": "H149 1.42", "H149": "Br148 1.42"}, "bader_charges_e": {"Br148": -0.13, "H149": 0.13}, "homo_lumo_gap_eV": {"r²SCAN+rVV10": 6.8, "HSE06-D3(BJ)": 7.31}}, {"state": "the adsorbed complex", "is": "a minimum off the path, the lowest that was found with the gas whole, which may lie at another site", "energy_eV": -0.28, "lengths_Å": {"Br148–H149": 1.43, "H149–O120": 2.07, "H149–Si85": 2.94}, "stiff_vibrations_per_cm": [2500, 3442, 3544], "bonded_neighbours_Å": {"Si85": "O140 1.61, O78 1.61, O77 1.62, O120 1.65", "O120": "H127 0.98, Si85 1.65", "Br148": "H149 1.43", "H149": "Br148 1.43"}, "bader_charges_e": {"Si85": 3.35, "O120": -1.47, "Br148": -0.18, "H149": 0.19, "sum over the atoms from the gas": 0.0}, "gap_eV": {"r²SCAN+rVV10": 5.81, "HSE06-D3(BJ)": 6.66}, "dipole_e_Å": -0.13}, {"state": "the path's start", "is": "a minimum", "energy_eV": -0.18, "lengths_Å": {"Si85–Br148": 4.44, "O120–H149": 1.62, "Br148–H149": 1.48, "Si85–O120": 1.64}}, {"state": "the saddle", "is": "a saddle", "energy_eV": 0.7, "lengths_Å": {"Si85–Br148": 2.33, "O120–H149": 0.96, "Br148–H149": 2.46, "Si85–O120": 2.29}, "angles_deg": {"H149–Br148–Si85": 69, "O120–Si85–Br148": 77, "Br148–H149–O120": 106, "Si85–O120–H149": 106}, "imaginary_wavenumber_per_cm": 73, "stiff_vibrations_per_cm": [1655, 3393, 3491, 3770], "bonded_neighbours_Å": {"Si85": "O140 1.62, O78 1.64, O77 1.64, Br148 2.33", "O120": "H149 0.96, H127 0.98", "Br148": "Si85 2.33", "H149": "O120 0.96"}, "bader_charges_e": {"Si85": 3.21, "O120": -1.22, "Br148": -0.7, "H149": 0.59}, "gap_eV": {"r²SCAN+rVV10": 5.79, "HSE06-D3(BJ)": 6.66}, "dipole_e_Å": 0.14}, {"state": "the path's end", "is": "a minimum", "energy_eV": 0.28, "lengths_Å": {"Si85–Br148": 2.23, "O120–H149": 0.96, "Br148–H149": 3.52, "Si85–O120": 3.88}, "stiff_vibrations_per_cm": [1649, 3194, 3783, 3891], "bonded_neighbours_Å": {"Si85": "O140 1.61, O78 1.61, O77 1.61, Br148 2.23", "O120": "H149 0.96, H127 0.96", "Br148": "Si85 2.23", "H149": "O120 0.96"}, "bader_charges_e": {"Si85": 3.24, "O120": -1.16, "Br148": -0.71, "H149": 0.58}, "gap_eV": {"r²SCAN+rVV10": 6.11, "HSE06-D3(BJ)": 7.1}, "dipole_e_Å": 0.23}, {"state": "the surface after the step", "is": "a minimum", "lengths_Å": {"Si85–Br148": 2.22}, "stiff_vibrations_per_cm": [3315], "bonded_neighbours_Å": {"Si85": "O78 1.61, O140 1.61, O77 1.62, Br148 2.22", "Br148": "Si85 2.22"}, "bader_charges_e": {"Si85": 3.24, "Br148": -0.71}, "gap_eV": {"r²SCAN+rVV10": 6.08, "HSE06-D3(BJ)": 6.97}, "band_edges_from_the_vacuum_eV": {"r²SCAN+rVV10": {"highest_filled": -7.96, "lowest_empty": -1.88}, "HSE06-D3(BJ)": {"highest_filled": -8.58, "lowest_empty": -1.61}}, "dipole_e_Å": -0.04}, {"state": "the leaving gas", "is": "a molecule of H₂O", "lengths_Å": {"O120–H149": 0.96}, "stiff_vibrations_per_cm": [1642, 3811, 3912], "bonded_neighbours_Å": {"O120": "H149 0.96, H127 0.96", "H149": "O120 0.96"}, "bader_charges_e": {"O120": -1.13, "H149": 0.57}, "homo_lumo_gap_eV": {"r²SCAN+rVV10": 7.22, "HSE06-D3(BJ)": 7.97}}]}, "structures": {"about": "Positions in Å of the reacting groups and the atoms that hold them, with the vacuum along +z. The minima and saddles are r²SCAN+rVV10's. The slab is periodic in its plane, so two bonded atoms may be printed a cell apart.", "the path's start": "O77 -4.84 10.08 12.95; O78 -2.77 11.38 13.84; Si85 -3.94 10.35 14.27; O120 -4.97 10.94 15.40; H127 -5.93 10.90 15.20; O140 -3.09 9.11 14.87; Br148 -4.86 12.67 17.94; H149 -4.86 11.71 16.81", "the saddle": "O77 -5.01 10.16 13.32; O78 -2.69 11.08 13.68; Si85 -3.84 10.22 14.47; O120 -5.53 9.40 15.76; H127 -6.36 9.83 15.47; O140 -3.02 8.87 14.83; Br148 -3.67 11.48 16.42; H149 -5.38 9.73 16.66", "the path's end": "O77 -4.90 10.07 13.14; O78 -2.69 11.31 13.78; Si85 -3.81 10.28 14.31; O120 -5.74 7.95 16.72; H127 -6.36 8.65 16.51; O140 -2.97 9.01 14.82; Br148 -4.83 11.15 16.09; H149 -5.53 8.07 17.65"}, "run_times": ["search for the step's paths with the learned potential PET-MAD and D3(BJ) (149 atoms): 3,853 s on 16 vCPUs (Intel Xeon).", "starts for a second search with the learned potential PET-MAD and D3(BJ) (149 atoms): 747 s on 8 vCPUs (AMD EPYC).", "searches for saddles and their ends with a learned potential, and not DFT (149 atoms): 37 s on one shared H100.", "single points on a second search's paths with the learned potential PET-MAD and D3(BJ) (149 atoms): 177 s on 4 vCPUs (AMD EPYC).", "r²SCAN+rVV10 relaxation, with the learned potential PET-MAD choosing the steps, 10 runs (146 to 149 atoms): 36 to 126 s each on 16 vCPUs (AMD EPYC).", "r²SCAN+rVV10 single point, with a search for lower electronic states, 13 runs (146 to 149 atoms): 54 to 159 s each on 16 vCPUs (AMD EPYC, Intel Xeon).", "r²SCAN+rVV10 relaxation of a molecule in the DFT code, with the learned potential PET-MAD choosing the steps, 2 runs (2 to 3 atoms): 13 to 27 s each on 8 vCPUs (AMD EPYC).", "r²SCAN+rVV10 single point of a molecule in the DFT code, with a search for lower electronic states, 2 runs (2 to 3 atoms): 16 to 39 s each on 8 vCPUs (AMD EPYC, Intel Xeon).", "r²SCAN+rVV10 search for saddles and their ends in the DFT code, with the learned potential PET-MAD choosing the steps (149 atoms): 1,152 s on 16 vCPUs (AMD EPYC).", "search for the lowest product with the learned potential PET-MAD and D3(BJ) (149 atoms): 312 s on 16 vCPUs (Intel Xeon).", "first guesses at the step's saddles with the learned potential PET-MAD and D3(BJ) (149 atoms): 576 s on 16 vCPUs (AMD EPYC).", "relaxations with a learned potential, and not DFT (146 atoms): 15 s on one shared H100.", "checks of the proposed structures with the learned potential PET-MAD and D3(BJ) (149 atoms): 37 s on 8 vCPUs (AMD EPYC).", "rev-vdW-DF2 single point of a molecule in the DFT code, with a search for lower electronic states, 2 runs (2 to 3 atoms): 11 to 25 s each on 8 vCPUs (AMD EPYC, Intel Xeon).", "RPBE single point of a molecule in the DFT code, with a search for lower electronic states, 2 runs (2 to 3 atoms): 6 to 10 s each on 8 vCPUs (AMD EPYC).", "HSE06-D3(BJ) single point of a molecule in the DFT code, with a search for lower electronic states, 2 runs (2 to 3 atoms): 13 to 19 s each on 8 vCPUs (AMD EPYC).", "ωB97M-V single point of a molecule in the DFT code, with a search for lower electronic states, 2 runs (2 to 3 atoms): 33 to 84 s each on 8 vCPUs (AMD EPYC, Intel Xeon).", "rev-vdW-DF2 single point, with a search for lower electronic states (147 atoms): 30 s on 16 vCPUs (AMD EPYC).", "RPBE single point, with a search for lower electronic states (147 atoms): 23 s on 16 vCPUs (AMD EPYC).", "HSE06-D3(BJ) single point, with a search for lower electronic states (147 atoms): 23 s on one H200.", "ωB97M-V single point, with a search for lower electronic states (147 atoms): 27 s on one H200.", "rev-vdW-DF2 single points on 4 structures in the DFT code, with a search for lower electronic states (149 atoms): 201 s on 16 vCPUs (Intel Xeon).", "RPBE single points on 4 structures in the DFT code, with a search for lower electronic states (149 atoms): 191 s on 16 vCPUs (Intel Xeon).", "HSE06-D3(BJ) single points on 4 structures in the DFT code, with a search for lower electronic states (149 atoms): 54 s on one H100.", "ωB97M-V single points on 4 structures in the DFT code, with a search for lower electronic states (149 atoms): 94 s on one H200.", "r²SCAN+rVV10 force constants by finite differences in the DFT code, 5 runs (146 to 149 atoms): 245 to 778 s each on 16 vCPUs (AMD EPYC, Intel Xeon).", "r²SCAN+rVV10 force constants by finite differences in the DFT code, 2 runs (2 to 3 atoms): 20 to 62 s each on 8 vCPUs (AMD EPYC).", "single points of a molecule or a capped cluster in HSE06-D3(BJ), ωB97M-V, r²SCAN+rVV10, in a triple-zeta basis, in the DFT code, 7 runs (2 to 11 atoms): 5 to 14 s each on 8 vCPUs (AMD EPYC, Intel Xeon).", "CCSD(T) of a molecule or a capped cluster in a triple-zeta basis, with MP2 in a quadruple-zeta one, in the DFT code, 3 runs (2 to 9 atoms): 6 to 25 s each on 8 vCPUs (AMD EPYC).", "CCSD(T) of a molecule or a capped cluster in a triple-zeta basis, with MP2 in a quadruple-zeta one, in the DFT code, 4 runs (8 to 11 atoms): 27 to 36 s each on 16 vCPUs (AMD EPYC)."]}